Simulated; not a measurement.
{"material": "La(001) on Hf-ended SrHfO₃(101) (orthorhombic perovskite structure)", "family": "metal films on oxides and halides", "design": {"metal": "La(001)", "substrate": "SrHfO3(101):Hf"}, "interface": "La(001) on Hf-ended SrHfO₃(101) (orthorhombic perovskite structure)", "metal_structure": "fcc", "model": "A clean film on a clean face, at 0 K. It is strained to a common cell with at least six of its atoms to a layer, and never to a smaller one or a multiple of that, even where the two lattices match, so it usually meets the face at many different sites. The work of adhesion is the work to part them, or twice the metal's surface energy if that is less. The contact angle follows from it by the Young–Dupré equation.", "method": "r²SCAN+rVV10 with PAW at 450 eV, in the DFT code. The learned potential PET-MAD searched for the face's reconstruction and the film's placing, and DFT relaxed the lowest that it found, with the ceramic's lower half held and the film's outer layers rigid. There is no dipole correction. Each material's crystal and surface energy, and an insulator's band edges, were calculated once beforehand, and aren't among this design's timed runs.", "check_against_measurements": {"summary": "The work of adhesion was compared with published wetting, mostly read at second hand (Harding 1970, Ogino 1973, Li 1992, Gladkikh 2015, and others). Nearly all is of liquid drops, whose works were divided by 0.78, the median ratio of the liquids' measured tensions to the calculated surface energies. On 46 pairs, changes were 0.73 J/m² off, against 0.84 for predicting none, but changes of substrate alone were no better than predicting none, and Fe, Co and Ni on silica came out about 1 J/m² too low. So the least change is supported only for a change of metal. A single contact angle, fitted to all pairs, does better, at 0.60. Pairs that reacted in the laboratory were left out, though some are allowed here, such as Ti on MgO. The angle was not scored, and the height and the barrier are unchecked. Three pairs that were found later, on Y₂O₃ and BaTiO₃, were missed by 0.4 to 0.6 J/m², and leave those figures nearly as they are. Only 16 of the listed crystals were compared, so the rest are unchecked, as are films of Sb, Bi and compounds.", "properties": {"work of adhesion": {"bar": "missed, with an error in a change of 0.73 J/m² where at most 0.45 was allowed, and 73% of signs right where 80% were needed", "least_change_taken_as_resolved": "0.8 J/m²"}}, "failed": {"a work of adhesion's change between two substrates": "an error in a change of 0.68 J/m², against a bar of 0.45 and 0.60 for predicting no change"}}, "known_limit": "The work to part is the strained film's, while the metal's surface energy is the unstrained one. The contact angle, the cap on the work of adhesion and any interface energy therefore mix the two, and may be biased where the strain changes the film's area by over 5%, as it does in this cell. The size of that bias wasn't calculated.", "warnings": ["This face's ending names its highest atoms, or an ionic crystal's highest cation, which needn't make up its whole outer plane."], "caution": "Some of these results are doubtful; see the notes after them.", "work_of_adhesion_J_per_m2": 1.52, "work_to_part_J_per_m2": 1.52, "work_to_part_before_sides_relax_J_per_m2": 2.12, "work_to_part_by_PET_MAD_J_per_m2": 1.14, "contact_angle_degrees": 36, "metal_surface_energy_J_per_m2": 0.84, "ceramic_surface_energy_mean_of_both_faces_J_per_m2": 1.5, "first_layer_above_highest_ceramic_atom_angstrom": 1.84, "first_layer_to_nearest_ceramic_atom": {"La–O": {"least_angstrom": 2.45, "mean_angstrom": 2.69}, "La–Hf": {"least_angstrom": 3.08, "mean_angstrom": 3.25}, "La–Sr": {"least_angstrom": 4.05, "mean_angstrom": 4.53}}, "in_the_top_angstrom_of_a_cell_of_the_bare_face": "8 O and 4 Hf", "area_angstrom2": 132.8, "film_principal_strains": [0.0396, 0.0374], "angle_as_laid_between_film_shortest_in_plane_bond_and_face_shortest_repeat_degrees": 44.9, "k_mesh": [2, 2, 1], "electron_barrier_with_HSE06_edges_eV": 1.01, "ceramic_HSE06_gap_on_its_mesh_eV": 5.88, "barrier_range_over_the_middle_atoms_eV": 0.27, "barrier_definition": "The bulk's HSE06 conduction edge, lined up on the electrostatic potential at the slab's middle atoms, less the slab's r²SCAN+rVV10 Fermi level. The range is the span of those atoms' line-ups. That span is between single sites of a thin, relaxed slab, and isn't the mean's error. In 173 test designs the innermost atoms alone moved the mean by at most about 0.25 eV.", "bulk_HSE06_and_r2SCAN_edges_seconds_on_16_CPUs": 79, "crystals": ["SrHfO₃ is indexed in Pnma, with a = 5.781 Å, b = 8.139 Å, c = 5.754 Å, as DFT relaxed it. It started from the Materials Project's entry mp-3378, which PET-MAD relaxed first."], "structure_relaxed_by_PET_MAD": {"cell_angstrom": [[8.156, -8.139, 0.0], [8.156, 8.139, 0.0], [0.0, 0.0, 31.19]], "elements": ["O", "O", "O", "O", "O", "O", "O", "O", "Hf", "Hf", "Hf", "Hf", "Hf", "Hf", "Hf", "Hf", "O", "O", "O", "O", "O", "O", "O", "O", "Sr", "Sr", "Sr", "Sr", "O", "O", "O", "O", "O", "O", "O", "O", "Sr", "Sr", "Sr", "Sr", "O", "O", "O", "O", "O", "O", "O", "O", "Hf", "Hf", "Hf", "Hf", "Hf", "Hf", "Hf", "Hf", "O", "O", "O", "O", "O", "O", "O", "O", "Sr", "Sr", "Sr", "Sr", "O", "O", "O", "O", "O", "O", "O", "O", "Sr", "Sr", "Sr", "Sr", "O", "O", "O", "O", "O", "O", "O", "O", "Hf", "Hf", "Hf", "Hf", "Hf", "Hf", "Hf", "Hf", "O", "O", "O", "O", "O", "O", "O", "O", "Sr", "Sr", "Sr", "Sr", "O", "O", "O", "O", "O", "O", "O", "O", "Sr", "Sr", "Sr", "Sr", "La", "La", "La", "La", "La", "La", "La", "La", "La", "La", "La", "La", "La", "La", "La", "La", "La", "La", "La", "La", "La", "La", "La", "La", "La", "La", "La", "La", "La", "La", "La", "La", "La", "La", "La", "La"], "positions_angstrom": [[10.541, -2.032, 15.789], [10.534, 6.102, 16.274], [4.139, 3.796, 15.856], [12.244, 3.617, 16.044], [4.092, 0.458, 16.046], [12.295, 0.281, 15.841], [6.489, 2.08, 16.021], [6.482, -6.147, 16.021], [10.243, 0.012, 15.716], [2.127, -0.018, 15.686], [14.372, -0.036, 15.641], [6.088, -0.018, 15.8], [6.21, 4.106, 15.64], [6.092, -4.047, 15.79], [10.247, -4.075, 15.71], [10.271, 4.086, 15.668], [5.791, 6.106, 15.516], [5.937, -2.033, 15.574], [8.178, -0.108, 15.639], [8.225, 7.736, 15.579], [8.179, -3.963, 15.634], [8.221, 4.479, 15.564], [9.91, -6.142, 15.43], [9.905, 2.075, 15.43], [4.068, 2.053, 13.768], [12.23, 2.014, 13.764], [8.064, 1.974, 13.724], [8.072, -6.042, 13.724], [10.409, -3.87, 13.698], [10.491, 4.431, 13.704], [10.404, -0.196, 13.698], [2.332, -0.356, 13.712], [5.923, 0.261, 13.763], [14.15, 0.331, 13.683], [5.983, 3.734, 13.684], [5.922, -4.332, 13.76], [8.275, -2.031, 13.735], [8.34, 6.11, 13.536], [12.254, -2.028, 13.568], [4.248, -2.031, 13.524], [6.349, 6.105, 12.037], [6.397, -2.034, 12.044], [8.192, -4.36, 11.888], [8.211, 3.809, 11.914], [8.212, -7.879, 11.912], [8.192, 0.294, 11.886], [2.4, 2.022, 11.89], [10.561, 2.05, 11.888], [14.329, -0.017, 11.598], [6.173, -0.017, 11.607], [10.221, 0.009, 11.609], [2.082, 0.003, 11.593], [10.222, -4.076, 11.607], [10.238, 4.068, 11.591], [6.172, 4.087, 11.599], [6.173, -4.051, 11.607], [9.919, -2.033, 11.493], [9.916, 6.106, 11.42], [12.276, -0.28, 11.47], [4.13, -0.302, 11.45], [12.276, -3.788, 11.464], [4.13, -3.766, 11.447], [5.942, 2.03, 11.36], [14.098, 2.041, 11.361], [8.139, 2.034, 9.743], [8.139, -6.105, 9.743], [4.013, 2.034, 9.701], [12.169, 2.034, 9.701], [6.409, 4.384, 9.592], [6.409, -3.755, 9.592], [14.565, -0.316, 9.592], [6.409, -0.316, 9.592], [1.866, 0.301, 9.585], [10.022, 0.301, 9.585], [10.022, -4.372, 9.586], [10.022, 3.768, 9.586], [12.403, -2.035, 9.549], [4.247, -2.035, 9.549], [8.297, -2.035, 9.475], [8.297, 6.104, 9.475], [10.555, -2.035, 7.832], [2.399, -2.035, 7.832], [4.136, 3.692, 7.738], [12.292, 3.692, 7.738], [4.136, 0.376, 7.739], [12.293, 0.376, 7.739], [6.572, 2.034, 7.79], [6.572, -6.105, 7.79], [10.256, 0.021, 7.498], [2.1, 0.021, 7.498], [10.256, -4.092, 7.498], [10.256, 4.048, 7.498], [14.327, -0.013, 7.513], [6.171, -0.013, 7.513], [6.171, 4.082, 7.513], [6.171, -4.058, 7.513], [13.905, -2.035, 7.35], [5.749, -2.035, 7.35], [8.219, -0.373, 7.348], [8.219, 7.766, 7.348], [8.219, -3.698, 7.348], [8.219, 4.441, 7.348], [9.945, -6.105, 7.154], [9.945, 2.034, 7.154], [4.154, 2.034, 5.717], [12.31, 2.034, 5.717], [7.92, 2.034, 5.688], [7.92, -6.105, 5.688], [10.437, -3.724, 5.5], [10.437, 4.416, 5.5], [10.438, -0.348, 5.5], [2.281, -0.348, 5.5], [6.045, 0.331, 5.519], [14.201, 0.331, 5.519], [6.045, 3.737, 5.519], [6.045, -4.402, 5.519], [8.526, -2.035, 5.574], [8.526, 6.104, 5.574], [12.217, -2.036, 5.59], [4.061, -2.036, 5.59], [12.808, 1.614, 17.953], [12.248, -2.026, 17.594], [16.515, 2.266, 17.682], [11.548, 4.449, 18.604], [8.351, 1.814, 17.684], [14.309, 6.08, 18.848], [16.47, -2.032, 17.691], [12.816, -5.659, 17.995], [19.748, -0.294, 18.685], [16.325, 0.477, 20.527], [13.429, -1.939, 20.467], [10.93, -4.763, 20.28], [14.304, 3.329, 20.555], [10.818, 0.793, 20.181], [9.028, -2.057, 20.298], [10.967, 5.876, 21.198], [7.933, 3.602, 20.518], [6.215, 0.696, 20.588], [13.807, 0.68, 23.074], [11.088, -2.033, 23.074], [16.526, 3.394, 23.074], [11.088, 3.394, 23.074], [8.369, 0.68, 23.074], [13.807, 6.107, 23.074], [16.526, -2.033, 23.074], [13.807, -4.746, 23.074], [19.244, 0.68, 23.074], [16.526, 0.68, 25.69], [13.807, -2.033, 25.69], [11.088, -4.746, 25.69], [13.807, 3.394, 25.69], [11.088, 0.68, 25.69], [8.369, -2.033, 25.69], [11.088, 6.107, 25.69], [8.369, 3.394, 25.69], [5.65, 0.68, 25.69]]}, "structure_relaxed_by_DFT": {"cell_angstrom": [[8.156, -8.139, 0.0], [8.156, 8.139, 0.0], [0.0, 0.0, 31.19]], "elements": ["O", "O", "O", "O", "O", "O", "O", "O", "Hf", "Hf", "Hf", "Hf", "Hf", "Hf", "Hf", "Hf", "O", "O", "O", "O", "O", "O", "O", "O", "Sr", "Sr", "Sr", "Sr", "O", "O", "O", "O", "O", "O", "O", "O", "Sr", "Sr", "Sr", "Sr", "O", "O", "O", "O", "O", "O", "O", "O", "Hf", "Hf", "Hf", "Hf", "Hf", "Hf", "Hf", "Hf", "O", "O", "O", "O", "O", "O", "O", "O", "Sr", "Sr", "Sr", "Sr", "O", "O", "O", "O", "O", "O", "O", "O", "Sr", "Sr", "Sr", "Sr", "O", "O", "O", "O", "O", "O", "O", "O", "Hf", "Hf", "Hf", "Hf", "Hf", "Hf", "Hf", "Hf", "O", "O", "O", "O", "O", "O", "O", "O", "Sr", "Sr", "Sr", "Sr", "O", "O", "O", "O", "O", "O", "O", "O", "Sr", "Sr", "Sr", "Sr", "La", "La", "La", "La", "La", "La", "La", "La", "La", "La", "La", "La", "La", "La", "La", "La", "La", "La", "La", "La", "La", "La", "La", "La", "La", "La", "La", "La", "La", "La", "La", "La", "La", "La", "La", "La"], "positions_angstrom": [[10.631, -2.038, 15.821], [10.392, 6.092, 16.21], [4.155, 3.764, 15.895], [12.225, 3.739, 15.884], [4.065, 0.318, 15.852], [12.308, 0.31, 15.894], [6.507, 2.056, 16.03], [6.496, -6.126, 16.015], [10.278, -0.01, 15.711], [2.048, -0.028, 15.624], [14.364, 0.0, 15.631], [6.095, -0.028, 15.766], [6.202, 4.062, 15.63], [6.106, -4.034, 15.756], [10.289, -4.075, 15.716], [10.192, 4.062, 15.609], [5.819, 6.104, 15.677], [6.044, -2.034, 15.375], [8.198, -0.119, 15.618], [8.179, 7.74, 15.349], [8.202, -3.96, 15.595], [8.176, 4.468, 15.329], [9.936, -6.138, 15.41], [9.932, 2.051, 15.383], [4.042, 2.015, 13.809], [12.209, 2.042, 13.802], [8.05, 1.969, 13.735], [8.067, -6.043, 13.742], [10.435, -3.832, 13.682], [10.499, 4.442, 13.647], [10.433, -0.251, 13.68], [2.334, -0.371, 13.651], [5.933, 0.322, 13.704], [14.049, 0.312, 13.664], [5.889, 3.749, 13.663], [5.932, -4.392, 13.706], [8.267, -2.037, 13.782], [8.368, 6.103, 13.444], [12.287, -2.04, 13.57], [4.25, -2.031, 13.555], [6.361, 6.102, 11.997], [6.412, -2.036, 12.032], [8.202, -4.391, 11.861], [8.207, 3.791, 11.89], [8.206, -7.862, 11.888], [8.202, 0.318, 11.86], [2.429, 2.024, 11.867], [10.587, 2.041, 11.868], [14.319, -0.006, 11.606], [6.177, -0.012, 11.624], [10.23, -0.002, 11.618], [2.094, 0.005, 11.596], [10.23, -4.071, 11.619], [10.252, 4.061, 11.597], [6.162, 4.072, 11.605], [6.177, -4.06, 11.624], [9.913, -2.037, 11.436], [9.926, 6.103, 11.355], [12.276, -0.299, 11.406], [4.137, -0.302, 11.405], [12.276, -3.774, 11.404], [4.138, -3.769, 11.402], [5.946, 2.032, 11.304], [14.099, 2.034, 11.308], [8.139, 2.034, 9.743], [8.139, -6.105, 9.743], [4.013, 2.034, 9.701], [12.169, 2.034, 9.701], [6.409, 4.384, 9.592], [6.409, -3.755, 9.592], [14.565, -0.316, 9.592], [6.409, -0.316, 9.592], [1.866, 0.301, 9.585], [10.022, 0.301, 9.585], [10.022, -4.372, 9.586], [10.022, 3.768, 9.586], [12.403, -2.035, 9.549], [4.247, -2.035, 9.549], [8.297, -2.035, 9.475], [8.297, 6.104, 9.475], [10.555, -2.035, 7.832], [2.399, -2.035, 7.832], [4.136, 3.692, 7.738], [12.292, 3.692, 7.738], [4.136, 0.376, 7.739], [12.293, 0.376, 7.739], [6.572, 2.034, 7.79], [6.572, -6.105, 7.79], [10.256, 0.021, 7.498], [2.1, 0.021, 7.498], [10.256, -4.092, 7.498], [10.256, 4.048, 7.498], [14.327, -0.013, 7.513], [6.171, -0.013, 7.513], [6.171, 4.082, 7.513], [6.171, -4.058, 7.513], [13.905, -2.035, 7.35], [5.749, -2.035, 7.35], [8.219, -0.373, 7.348], [8.219, 7.766, 7.348], [8.219, -3.698, 7.348], [8.219, 4.441, 7.348], [9.945, -6.105, 7.154], [9.945, 2.034, 7.154], [4.154, 2.034, 5.717], [12.31, 2.034, 5.717], [7.92, 2.034, 5.688], [7.92, -6.105, 5.688], [10.437, -3.724, 5.5], [10.437, 4.416, 5.5], [10.438, -0.348, 5.5], [2.281, -0.348, 5.5], [6.045, 0.331, 5.519], [14.201, 0.331, 5.519], [6.045, 3.737, 5.519], [6.045, -4.402, 5.519], [8.526, -2.035, 5.574], [8.526, 6.104, 5.574], [12.217, -2.036, 5.59], [4.061, -2.036, 5.59], [13.05, 1.538, 18.085], [12.239, -2.009, 17.671], [16.568, 2.546, 17.751], [11.57, 4.502, 18.326], [8.413, 1.523, 17.763], [14.255, 6.111, 18.693], [16.336, -2.04, 17.496], [13.103, -5.48, 18.18], [19.827, -0.06, 18.448], [16.241, 0.312, 20.242], [13.646, -2.054, 20.864], [11.135, -4.742, 20.508], [14.322, 3.511, 20.753], [11.149, 0.8, 20.525], [8.825, -2.026, 20.524], [11.104, 5.79, 20.962], [8.101, 3.72, 20.323], [6.178, 0.611, 20.765], [13.926, 0.683, 23.065], [11.207, -2.03, 23.065], [16.645, 3.396, 23.065], [11.207, 3.396, 23.065], [8.488, 0.683, 23.065], [13.926, 6.109, 23.065], [16.645, -2.03, 23.065], [13.926, -4.743, 23.065], [19.364, 0.683, 23.065], [16.645, 0.683, 25.68], [13.926, -2.03, 25.68], [11.207, -4.743, 25.68], [13.926, 3.396, 25.68], [11.207, 0.683, 25.68], [8.488, -2.03, 25.68], [11.207, 6.109, 25.68], [8.488, 3.396, 25.68], [5.77, 0.683, 25.68]]}, "notes_on_the_results": {"warnings": ["The first layer's atoms have moved sideways against one another by 0.9 Å in rms, so that layer has turned or rearranged under the rest of the film, and the results are for that structure. In PET-MAD this placing takes 1.14 J/m² to part, against a median of 1.13 for all 16."]}, "run_times": ["search of a film's placings with PET-MAD (156 atoms): 232 s on 16 vCPUs (AMD EPYC).", "r²SCAN+rVV10 relaxation of a slab, 5 runs (36 to 156 atoms): 145 to 932 s each on 16 vCPUs (AMD EPYC, Intel Xeon).", "r²SCAN+rVV10 levels of a slab (156 atoms): 250 s on 16 vCPUs (Intel Xeon)."]}